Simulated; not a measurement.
{"formula": "Rb2VOF5", "space_group": "I4mm", "property": "refractive index and optical absorption", "method": {"name": "r²SCAN by independent particles, moved to HSE06's gap, without excitons, local fields, phonons or spin–orbit coupling", "program": "dft", "known_error": "In our tests on 54 crystals with direct gaps over 1.2 eV, it missed the refractive index measured below the gap by 3% on average, while Abbe numbers were about a quarter too high, and absorption near the edge was often only half the measured."}, "notes": ["The onsets share the error of HSE06's gap. In our tests on 35 oxides of early transition metals to which it gave over 4 eV, HSE06's gap was always wider than the measured one, mostly an edge of absorption, by 1.0 eV on average.", "The remaining notes are on the crystal's structure and ground state.", "In a chromate or an alkali metal's vanadate, the gap in r²SCAN can be too wide, as four were by 15 to 23% in our tests."], "caution": "Some of these results are doubtful; see the notes after them.", "structure": {"cell": {"a": 5.95, "c": 8.766}, "sites": [["Rb", "4b", 0, 0.5, 0], ["V", "2a", 0, 0, 0.2395], ["O", "2a", 0, 0, 0.0555], ["F", "2a", 0, 0, 0.4647], ["F", "8c", 0.2171, 0.2171, 0.2604]], "relaxed_in": "r²SCAN", "starting_structure": "a calculated one from the Alexandria database"}, "values": {"refractive_index_at_long_wavelengths": 1.58, "electronic_permittivity": 2.5, "refractive_index_at_589_nm": 1.6, "refractive_index_at_589_nm_by_polarisation": {"across c": 1.55, "along c": 1.7}, "birefringence_at_long_wavelengths": 0.136, "birefringence_at_589_nm": 0.15, "abbe_number": 37, "onset_of_direct_absorption_at_1_per_μm_eV": 5.57, "onset_above_band_gap_eV": 0.63, "onset_of_direct_absorption_at_10_per_μm_eV": 5.96, "direct_absorption_at_589_nm_per_μm": 0, "efficiency_of_an_ideal_solar_cell_0.5_μm_thick_by_direct_absorption_percent": 0.0}, "ground_state": {"method": "r²SCAN", "program": "dft", "energy_above_hull_meV_per_atom": 0, "magnetic_order": "none"}, "notes_on_the_results": {"notes": ["Every transition is moved up by 1.65 eV, which makes the least direct gap 4.99 eV, as in HSE06. The band gap in HSE06 is 4.95 eV, and without phonons nothing is absorbed between the two.", "The transition across r²SCAN's least direct gap, at Γ, is forbidden or nearly so: its Kane energy 2|p|²/m is under 0.01 eV. The first transition at that point whose mean Kane energy is 1 eV or more lies 1.32 eV higher.", "Direct absorption that is under 1 per μm, but can still matter in a thick piece, begins at the least direct gap of 4.99 eV.", "Some polarisation reaches 1 per μm at 5.36 eV, but from 5.65 to 5.89 eV none does, and only at 5.92 eV do they all. By axis, it is first reached at 5.36 eV across c and 5.92 eV along c. In between, the strongest absorption falls back to 0.02 per μm, at 5.76 eV.", "Up to 12 eV, the mean ε₂, smoothed by 0.1 eV, has 7 peaks, of which the lowest in energy and the most prominent are 9.6 at 6.4 eV, 2.1 at 7.4 eV, 5.6 at 9.2 eV and 2.9 at 10.0 eV.", "A weaker band lies below the main absorption, and the onset at 1 per μm may be either's."]}, "run_times": {"this_property": ["HSE06 single point with band energies (9 atoms, 75 k-points, bands at 4 k-points): 25 s on 16 vCPUs (Intel Xeon).", "r²SCAN single point with independent-particle optics (9 atoms, 5×5×5 k-mesh, 73 bands, k·p interpolation between the k-points): 33 s on 4 vCPUs (Intel Xeon).", "r²SCAN single point with independent-particle optics (9 atoms, 5×5×5 k-mesh, 1 k-point for the optics, 21 empty bands): 23 s on 4 vCPUs (Intel Xeon).", "Together these used 10 vCPU-minutes."]}}